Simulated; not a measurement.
{"formula": "Ni14AlSb", "space_group": "P4/mmm", "property": "relaxed structure and formation energy", "method": {"name": "r²SCAN", "program": "dft", "known_error": "On magnetic metals in our tests, it missed measured formation enthalpies by 0.08 eV per atom and volumes by 2% on average. Its competing phases and elements may have used any of our builds. Put on one zero, their energies agreed within 0.13 meV per atom in nine of ten, but about one magnetic run in fifty ended in another state."}, "notes": ["A learned potential took the relaxation's first steps, and DFT finished it. No distortion of lower symmetry was looked for, except any that an order of spins or orbitals brings, so the crystal may be unstable against one.", "The values with spin–orbit coupling rest on a further run, with no atom moved and the spins started along c. All the others leave it out.", "The hull is built from a list of measured and predicted phases of these elements, in the same method. Most of those were relaxed by a learned potential and then loosely by DFT, which in a few left the potential's cell as it was.", "In our tests the cohesive energies of 22 transition metals missed by 0.4 eV per atom on average, and a compound carries its elements' errors in proportion.", "The states at the Fermi level are averaged over about 0.1 eV.", "A label such as Ni1 counts that element's sites, in the structure's order.", "The formation energy is relative to ferromagnetic fcc Ni, fcc Al and rhombohedral Sb.", "Our list of phases has no other structure of this formula, so none was compared.", "r²SCAN can give a metal moments that are too large, or that the real one lacks, and can choose the wrong order."], "caution": "Some of these results are doubtful; see the notes after them.", "values": {"formation_energy_eV_per_atom": -0.093, "energy_above_hull_meV_per_atom": 45, "cohesive_energy_eV_per_atom": 4.55, "band_gap_eV": 0.0, "states_at_fermi_level_per_eV_per_atom": 1.12, "unenhanced_sommerfeld_coefficient_mJ_per_K2_per_mol_of_atoms": 2.63, "density_g_per_cm3": 9.01, "volume_Å3_per_atom": 11.18, "magnetic_order": "ferromagnetic", "kind_of_order_is_decided_in_this_method": false, "net_moment_μB_per_formula_unit": 7.68, "formation_energy_with_spin_orbit_eV_per_atom": -0.092, "band_gap_with_spin_orbit_eV": 0.0, "states_at_fermi_level_with_spin_orbit_per_eV_per_atom": 1.13, "dimensions_of_bonding": 3, "is_polar": false, "nearest_neighbours_Å": {"Ni–Ni": 2.43, "Ni–Al": 2.52, "Ni–Sb": 2.52}, "neighbours": {"Ni1 and Ni4": "12 Ni at 2.43 to 2.52 Å [cuboctahedron]", "Ni2": "12 Ni (8 at 2.47 and 4 at 2.52 Å) [cuboctahedron]", "Ni3": "2 Al at 2.52 Å, 2 Sb at 2.52 Å and 8 Ni at 2.56 Å [cuboctahedron]", "Ni5": "10 Ni at 2.43 to 2.56 Å, 1 Al at 2.54 Å and 1 Sb at 2.58 Å [cuboctahedron]", "Al": "12 Ni (4 at 2.52 and 8 at 2.54 Å) [cuboctahedron]", "Sb": "12 Ni (4 at 2.52 and 8 at 2.58 Å) [cuboctahedron]"}, "shortest_distances_of_other_pairs_Å": {"Al–Sb": 3.56}, "lowest_mixture_of_other_formulas": [{"formula": "Ni", "share_of_atoms": 0.625}, {"formula": "Ni3Al", "space_group": "Pm-3m", "share_of_atoms": 0.25, "formation_energy_eV_per_atom": -0.424, "structure_is_from": "the Materials Project"}, {"formula": "NiSb", "space_group": "P6_3/mmc", "share_of_atoms": 0.125, "formation_energy_eV_per_atom": -0.255, "structure_is_from": "the Materials Project"}], "energy_above_that_mixture_meV_per_atom": 45}, "structure": {"cell": {"a": 5.036, "c": 7.056}, "sites": [["Ni", "1a", 0, 0, 0], ["Ni", "1c", 0.5, 0.5, 0], ["Ni", "2e", 0, 0.5, 0.5], ["Ni", "2f", 0, 0.5, 0], ["Ni", "8r", 0.2459, 0.2459, 0.2389], ["Al", "1b", 0, 0, 0.5], ["Sb", "1d", 0.5, 0.5, 0.5]], "relaxed_in": "r²SCAN", "before_relaxation": {"source": "a calculated one from the Alexandria database", "space_group": "P4/mmm", "cell": {"a": 5.102, "c": 7.076}, "sites": [["Ni", "1a", 0, 0, 0], ["Ni", "1c", 0.5, 0.5, 0], ["Ni", "2e", 0, 0.5, 0.5], ["Ni", "2f", 0, 0.5, 0], ["Ni", "8r", 0.2459, 0.2459, 0.2404], ["Al", "1b", 0, 0, 0.5], ["Sb", "1d", 0.5, 0.5, 0.5]]}}, "notes_on_the_results": {"notes": ["The relaxed crystal is itself among the listed phases, one from Alexandria.", "The magnetic order is undecided, since the lowest states are too close to rank with confidence."]}, "run_times": {"relaxation_and_ground_state": ["The learned potential PET-OMat, first guess at the structure, which DFT may not use (16 atoms): 12 s on 4 vCPUs (Intel Xeon).", "r²SCAN single point, 12 runs (16 atoms): from 13 s (245 k-points, light settings) to 39 s (245 k-points, spin-polarised, light settings) on 4 vCPUs, summing to 5.1 min.", "r²SCAN single point, 5 runs: from 20 s (16 atoms, 1,210 k-points) to 96 s (32 atoms, 588 k-points, spin-polarised) on 16 vCPUs, summing to 3.7 min.", "r²SCAN relaxation, 3 runs: from 9 s (16 atoms, 216 k-points, 7 steps) to 1.9 min (32 atoms, 588 k-points, spin-polarised, 4 steps) on 16 vCPUs (AMD EPYC), summing to 2.5 min.", "r²SCAN single point with band energies (16 atoms, 1,176 k-points, bands at 138 k-points, spin-polarised): 43 s on 16 vCPUs (AMD EPYC).", "r²SCAN single point with density of states (16 atoms, 108 k-points, 864-point k-mesh for the density of states, spin-polarised): 13 s on 16 vCPUs (AMD EPYC).", "r²SCAN+SOC single point with density of states (16 atoms, 108 k-points, 864-point k-mesh for the density of states): 58 s on 16 vCPUs (AMD EPYC).", "Together these used 2.5 vCPU-hours."]}}